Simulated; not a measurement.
{"formula": "BaAg(SeO3)2", "space_group": "C2/c", "property": "electronic permittivity and Born charges", "method": {"name": "HSE06 perturbation theory, with the ions held, on the structure from r²SCAN, in its magnetic order and averaged over that order's domains", "program": "dft", "known_error": "In our tests of HSE06 on 15 magnetic insulators, beside four in which it gave no value or didn't finish, the electronic permittivity was typically 6% from the measured one, and no crystal's mean error was much over 10%, except in two compounds of Eu, whose values were 20 and 51% too high, but no tested crystal had a moment on a 4d or 5d metal."}, "notes": ["The indices and the reflectance, at normal incidence, hold well below the gap and above the vibrations, and the polarisability is by Clausius and Mossotti's relation. A single permittivity is a mean over directions, and the single index and the reflectance follow from the mean electronic permittivity. The principal indices are listed lowest first, and the birefringence is their spread.", "Tensors have x along a and y in the plane of a and b, and a Born tensor is that of the atom at its site's listed position, with a row for each direction of the field. An element's sites are numbered in the structure's order.", "The structure's stability wasn't tested in HSE06.", "The remaining notes are on the crystal's structure and ground state.", "r²SCAN can choose the wrong magnetic order, or give one to a crystal that really has none."], "caution": "Some of these results are doubtful; see the notes after them.", "values": {"electronic_permittivity": 3.59, "refractive_index": 1.89, "principal_refractive_indices": [1.645, 1.902, 2.106], "birefringence": 0.462, "reflectance_below_the_gap": 0.095, "electronic_polarisability_Å3_per_formula_unit": 19.6, "electronic_permittivity_tensor": [[2.83, 0, 0.32], [0, 4.44, 0], [0.32, 0, 3.49]], "born_charges_e": [{"site": "Ag", "mean": 2.03, "tensor": [[0.93, -0.06, 0.22], [-0.24, 3.05, -0.2], [-0.02, -0.01, 2.1]]}, {"site": "Ba", "mean": 2.84, "tensor": [[2.56, 0, 0.13], [0, 2.49, 0], [0.36, 0, 3.46]]}, {"site": "Se", "mean": 2.83, "tensor": [[2.25, -0.04, 0.64], [0.38, 4.12, 0.14], [1.3, -0.23, 2.12]]}, {"site": "O1", "mean": -1.78, "tensor": [[-1.12, -0.63, 0.03], [-1.19, -2.98, -0.13], [-0.4, -0.55, -1.25]]}, {"site": "O2", "mean": -1.76, "tensor": [[-1.44, 0.66, -0.03], [1.48, -2.59, 0.42], [-0.6, 0.58, -1.25]]}, {"site": "O3", "mean": -1.72, "tensor": [[-1.44, -0.04, -0.81], [-0.11, -1.33, 0.18], [-0.47, 0.27, -2.4]]}]}, "structure": {"cell": {"a": 8.033, "b": 5.424, "c": 16.262, "beta": 90.53}, "sites": [["Ag", "4a", 0, 0, 0], ["Ba", "4e", 0, 0.03, 0.25], ["Se", "8f", 0.1253, 0.4959, 0.0993], ["O", "8f", 0.0113, 0.2366, 0.6041], ["O", "8f", 0.034, 0.2834, 0.4097], ["O", "8f", 0.1773, 0.4618, 0.1986]], "relaxed_in": "r²SCAN", "starting_structure": "a calculated one from the Open Quantum Materials Database"}, "ground_state": {"method": "r²SCAN", "program": "dft", "energy_above_hull_meV_per_atom": 61, "magnetic_order": "antiferromagnetic"}, "notes_on_the_results": {"notes": ["Where the gap without exact exchange is narrow or closed, as it is here, HSE06's electronic permittivity can be far off.", "The remaining notes are on the crystal's structure and ground state.", "Without a U, the gap in r²SCAN of a compound with moments on an open d shell can be several times too narrow."]}, "run_times": {"this_property": ["HSE06 single point (40 atoms, 12 k-points, spin-polarised): 2.3 min on 16 vCPUs (Intel Xeon).", "HSE06 DFPT permittivity and Born charges with their ground state (40 atoms, 12 k-points, further k-points of its own for the field's response, spin-polarised): 29 min on 32 vCPUs (Intel Xeon).", "Together these used 16 vCPU-hours."]}}